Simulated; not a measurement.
{"formula": "La3PdAu2", "space_group": "Cmmm", "property": "Bader charges", "method": {"name": "r²SCAN, with Bader's analysis of the density", "program": "our DFT code", "known_error": "In our tests on over 100 crystals, our DFT code's and VASP's mean charges of an element differed by 0.01 e in the median, and by about 0.3 e at most, in perchlorates, where our DFT code's match a calculation with all the electrons."}, "notes": ["A Bader charge is not an oxidation state: in a salt it's usually smaller, and in an alloy it also counts how the atoms share the space.", "Our own script averages the atoms' charges, and gives any maximum of the density on a bond between two like atoms of a non-metal or metalloid to those atoms.", "Electrons between the atoms, as in an electride, count as an atom's unless the density has a maximum there.", "The values leave out spin–orbit coupling."], "values": {"mean_charges_e": {"La": 1.45, "Pd": -1.44, "Au": -1.46}, "mean_basin_volumes_Å3": {"La": 22.6, "Pd": 28.3, "Au": 30.4}}, "structure": {"cell": {"a": 5.253, "b": 15.977, "c": 7.48}, "sites": [["La", "4k", 0, 0, 0.2509], ["La", "8n", 0, 0.3303, 0.2416], ["Pd", "4i", 0, 0.1515, 0], ["Au", "2b", 0.5, 0, 0], ["Au", "2c", 0.5, 0, 0.5], ["Au", "4j", 0, 0.169, 0.5]], "relaxed_in": "r²SCAN", "starting_structure": "a calculated one from the Alexandria database"}, "ground_state": {"method": "r²SCAN", "program": "our DFT code", "energy_above_hull_meV_per_atom": 77, "magnetic_order": "none"}, "run_times": {"this_property": ["Our DFT code, r²SCAN single point with Bader charges (12 atoms, 320 k-points): 26 s on 16 vCPUs (Intel Xeon)."]}}